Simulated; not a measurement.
{"formula": "Sr0.25Ca0.75V3O7", "space_group": "Pnma", "property": "random alloy", "of": {"alloy": "Sr1-xCaxV3O7", "x": 0.75}, "method": {"name": "r²SCAN+U (U = 1 eV on V) on a special quasirandom cell of 88 atoms, at 0 K and without the entropy of mixing; the gap is HSE06's without spin–orbit coupling, from that cell's highest filled level to its lowest empty one", "program": "The DFT code, and icet 4.0 for the arrangement", "known_error": "In our tests on seven magnetic oxides of Ti or V, HSE06's gap was 0.9 to 2.2 eV wider than the measured one."}, "notes": ["The gap is that of one small arrangement, whose outermost levels may lie on a few atoms, so it can differ in a larger cell.", "In our tests two codes' mixing energies differed by up to 1.3 meV per atom, which here would be 0.08 eV in the interaction parameter.", "HSE06 can hold up the moments of an open d shell, and open a false gap in a compound that is really a metal, or make a real gap far too wide.", "r²SCAN+U can choose the wrong magnetic order for an end member, or give one to a crystal that really has none.", "The cell holds only 2 Sr atoms, so it is a rough stand-in for a random alloy.", "The distances are means over each shared site's 7 nearest atoms.", "The formation energy is relative to fcc Ca, fcc Sr (ferromagnetic in r²SCAN, unlike the real metal; the moments lower that metal by about 8 meV per Sr atom), V's fitted energy and O₂'s fitted energy."], "caution": "Some of these results are doubtful; see the notes after them.", "values": {"band_gap_eV": 3.83, "mixing_energy_meV_per_atom": 2.4, "interaction_parameter_eV_per_shared_site": 0.139, "formation_energy_eV_per_atom": -2.715, "net_spin_moment_μB_per_atom": 0.0, "mean_sizes_of_spin_moments_in_atomic_spheres_μB": {"V": 0.7}, "density_g_per_cm3": 3.63, "volume_Å3_per_atom": 13.16, "volume_above_vegards_law_percent": -0.4, "mean_nearest_neighbour_distances_Å": {"Sr–O": 2.52, "Ca–O": 2.42}}, "structure": {"cell": {"a": 10.565, "b": 10.389, "c": 5.277}, "sites": [[{"Sr": 0.25, "Ca": 0.75}, "4c", 0.0798, 0.25, 0.2024], ["V", "4c", 0.2911, 0.25, 0.7107], ["V", "8d", 0.1869, 0.5201, 0.7186], ["O", "4c", 0.4444, 0.25, 0.6969], ["O", "8d", 0.0402, 0.5628, 0.7349], ["O", "8d", 0.2224, 0.1199, 0.4777], ["O", "8d", 0.2281, 0.1202, 0.9526]], "relaxed_in": "r²SCAN+U", "starting_structure": "one between the relaxed SrV3O7 and CaV3O7, both begun in the structure of SrV3O7, which is a calculated one from the Materials Project"}, "ground_state": {"method": "r²SCAN+U", "program": "dft", "energy_above_hull_meV_per_atom": 5}, "notes_on_the_results": {"notes": ["The cell's spins were started in the antiferromagnetic order that was found for CaV3O7, with its ions' orbitals filled as in the end members. No other start was tried, so a lower state may exist, and a real alloy's spins may be disordered. The mixing energy is taken from each end member's own lowest state, which for SrV3O7 is antiferromagnetic.", "A U can give moments to a compound with one d electron that really has none, as it does the metal SrVO₃, and VO₂, whose ions really pair. An end member here has similarly small moments, so the alloy's values may share that doubt.", "The structure is the supercell's average, in SrV3O7's symmetry, and the atoms lie up to 0.15 Å from its sites. A learned potential took the relaxation's first steps, and DFT finished it."]}, "run_times": {"this_property": ["The learned potential PET-OMat, first guess at the structure, which DFT may not use, 2 runs (44 atoms): 16 to 18 s each on 4 vCPUs (AMD EPYC).", "r²SCAN+U single point, 59 runs (spin-polarised): from 9 s (44 atoms, 16 k-points, light settings) to 55 s (44 atoms, 72 k-points) on 16 vCPUs (AMD EPYC), summing to 18 min.", "r²SCAN+U single point, 3 runs (44 atoms, light settings): from 14 s (16 k-points) to 18 s (8 k-points, spin-polarised) on 4 vCPUs (AMD EPYC), summing to 47 s.", "r²SCAN+U search for the lowest filling of the orbitals, 6 runs (44 atoms, 4 k-points, spin-polarised, light settings): 18 s to 3.2 min each on 4 vCPUs, summing to 9.5 min.", "r²SCAN+U relaxation, 5 runs (44 atoms, spin-polarised): from 21 s (12 k-points, 6 steps) to 46 s (16 k-points, 7 steps) on 16 vCPUs (AMD EPYC), summing to 2.7 min.", "r²SCAN+U single point with band energies, 2 runs (44 atoms, 72 k-points, spin-polarised): 57 s (bands at 31 k-points) and 86 s (bands at 70 k-points) on 16 vCPUs (AMD EPYC).", "r²SCAN+U single point, 64 runs (spin-polarised): from 14 s (44 atoms, 24 k-points, light settings) to 4.1 min (88 atoms, 36 k-points) on 16 vCPUs, summing to 41 min.", "r²SCAN+U single point, 3 runs (44 atoms, light settings): from 65 s (24 k-points) to 77 s (8 k-points, spin-polarised) on 4 vCPUs (Intel Xeon), summing to 3.5 min.", "r²SCAN+U relaxation, 6 runs (spin-polarised): from 28 s (44 atoms, 12 k-points, 5 steps) to 4.2 min (88 atoms, 12 k-points, 6 steps) on 16 vCPUs (Intel Xeon), summing to 8.2 min.", "r²SCAN+U single point with band energies, 4 runs (spin-polarised): from 69 s (44 atoms, 72 k-points, bands at 21 k-points) to 14 min (88 atoms, 36 k-points, bands at 15 k-points) on 16 vCPUs (Intel Xeon), summing to 29 min.", "The learned potential PET-OMat, relaxations of the shaken end members, with the choice of their supercell (88 atoms): 3.2 min on 4 vCPUs (AMD EPYC).", "icet and the learned potential PET-OMat, search for a special quasirandom structure, and its relaxation to start DFT from (88 atoms): 2.9 min on 4 vCPUs (AMD EPYC).", "HSE06 single point (88 atoms, 8 k-points, spin-polarised): 4.3 min on 32 vCPUs (Intel Xeon).", "Together these used 31 vCPU-hours.", "Its runs, timed or not, include those on its pure end members."]}}